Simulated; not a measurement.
{"formula": "NiS", "space_group": "R3m", "property": "relaxed structure and ground state", "method": {"name": "PBE0", "program": "dft", "in_general": "The crystal is relaxed with density functional theory in a plane-wave PAW code, using PBE0, a hybrid functional with a quarter of exact exchange, with spin. DFT starts from a learned potential's guess (PET-MAD or PET-OMat) where that lies near the starting structure, and from the starting structure too where the guess goes far. A few collinear magnetic orders are tried wherever a moment survives, and the relaxation keeps the starting symmetry unless such an order lowers it. All this is at 0 K, for perfectly ordered crystals, without zero-point energy, spin–orbit coupling, a Hubbard U or long-range dispersion forces. Here r²SCAN relaxes each crystal first and searches its magnetic orders. PBE0 then relaxes it again on a coarser k-mesh, and its energy is corrected to the usual mesh by the change that r²SCAN shows between the two. In HSE06, where we tested it, that leaves an error of about 2 meV per atom in an insulator, and up to 20 in a metal. Where both functionals give a crystal no moments and a gap of over 0.15 eV, and r²SCAN shows that the coarser mesh displaces its structure, that is corrected in the same way.", "caveats": ["Elemental Ni's magnetic order and energy are in doubt, since its d orbitals have several states. In our tests in HSE06, a ferromagnet of lower symmetry lay 0.05 eV per atom below the cubic one that was compared."]}, "notes": ["PBE0 began from r²SCAN's result, and ran on a coarser k-mesh. Its energy is corrected to the usual mesh by the change that r²SCAN shows between the two, which in a metal leaves it uncertain by 5 to 20 meV per atom.", "Elemental Ni's magnetic order and energy are in doubt, since its d orbitals have several states. In our tests in HSE06, a ferromagnet of lower symmetry lay 0.05 eV per atom below the cubic one that was compared."], "values": {"volume_Å3_per_atom": 14.81, "density_g_per_cm3": 5.09, "formation_energy_eV_per_atom": -0.58, "band_gap_eV": 0.0, "magnetic_order": "antiferromagnetic", "net_spin_moment_μB_per_formula_unit": 0.0, "largest_atomic_spin_moment_μB": 1.2}, "structure": {"cell": {"a": 9.879, "c": 3.154}, "sites": [["Ni", "9b", 0.0861, 0.9139, 0], ["S", "9b", 0.221, 0.779, 0.1476]], "relaxed_in": "PBE0", "starting_structure": "a measured one from the Crystallography Open Database", "before_relaxation": {"space_group": "R3m", "cell": {"a": 9.607, "c": 3.143}, "sites": [["Ni", "9b", 0.0877, 0.9123, 0], ["S", "9b", 0.2211, 0.7789, 0.1421]]}}, "measured": ["Measured at an unlisted temperature: a = 9.607 Å and c = 3.143 Å (Grice and Ferguson, The Canadian Mineralogist 12, 248, 1974; COD 9004078). The relaxed volume is 6.1% larger. In the measured cell, the relaxed fractional coordinates put every atom within 0.03 Å of its measured place."], "notes_on_the_results": {"notes": ["Relaxed NiS: space group R3m, 6 atoms in the primitive cell, 14.81 Å³ per atom, 5.09 g/cm³", "Neighbours: Ni has 5 S (2 at 2.31, 1 at 2.35 and 2 at 2.39 Å) and 2 Ni at 2.55 Å. S has 5 Ni (2 at 2.31, 1 at 2.35 and 2 at 2.39 Å).", "Formation energy: −0.580 eV per atom, from fcc Ni (space group Fm-3m, antiferromagnetic in the lowest state that our search found in PBE0, unlike the real metal) and orthorhombic S₈ (space group Fddd).", "Magnetism: antiferromagnetic, with no net moment. Spins are parallel out to 2.55 Å, and opposed in all of the Ni–Ni pairs at 3.15 Å and in all at 3.87 Å. The spins form alternating (001) layers, 1.1 Å apart. The moments within atomic spheres, whose radii are about 0.4 of each atom's shortest bond and so grow with it, are Ni ±1.19 μB. r²SCAN searched the magnetic orders from seven collinear starts, and its best with opposed spins was then relaxed in PBE0, as were parallel spins. In PBE0 it lies 368 meV per Ni below them, give or take 40 on these k-meshes. In r²SCAN itself, the best order with opposed spins lies 4.7 meV per Ni below parallel spins.", "r²SCAN had relaxed the crystal to 13.87 Å³ per atom.", "Band gap (PBE0): none, so it is a metal."]}, "run_times": {"this_calculation": ["r²SCAN single point, 9 runs: from 6 s (6 atoms, 432 k-points, light settings) to 21 s (12 atoms, 80 k-points, spin-polarised) on 4 vCPUs, summing to 1.8 min.", "r²SCAN single point, 7 runs (12 atoms, spin-polarised): from 14 s (216 k-points, light settings) to 44 s (8×8×8 k-mesh) on 16 vCPUs (Intel Xeon), summing to 3.0 min.", "r²SCAN relaxation (6 atoms, 540 k-points, 6 steps): 15 s on 4 vCPUs (AMD EPYC).", "r²SCAN relaxation (12 atoms, 224 k-points, spin-polarised, 6 steps): 24 s on 16 vCPUs (AMD EPYC).", "r²SCAN single point (12 atoms, 216 k-points, spin-polarised, light settings): 2.6 min on 16 vCPUs (Intel Xeon).", "r²SCAN+U single point, 9 runs: from 6 s (6 atoms, 432 k-points, light settings) to 23 s (6 atoms, 1,280 k-points, spin-polarised) on 4 vCPUs (AMD EPYC), summing to 1.7 min.", "r²SCAN+U single point, 7 runs (12 atoms, spin-polarised): from 7 s to 45 s (both of those: 216 k-points, light settings) on 16 vCPUs, summing to 2.5 min.", "r²SCAN+U search for the lowest filling of the orbitals, 2 runs (spin-polarised, light settings): 12 s (6 atoms, 45 k-points) and 14 s (12 atoms, 3×3×3 k-mesh) on 4 vCPUs (AMD EPYC).", "PBE0 single point, 8 runs: from 40 s (6 atoms, 160 k-points) to 1.9 h (12 atoms, 80 k-points, spin-polarised) on 16 vCPUs, summing to 6.9 h.", "PBEsol+U single point, 3 runs (12 atoms, 3×3×3 k-mesh, spin-polarised): 5 s each on 4 vCPUs (AMD EPYC), summing to 15 s.", "PBEsol+U search for the lowest filling of the orbitals (12 atoms, 3×3×3 k-mesh, spin-polarised, light settings): 10 s on 4 vCPUs (AMD EPYC).", "PBE0 relaxation, 2 runs (12 atoms, 80 k-points, spin-polarised): 3.6 h (6 steps) and 4.6 h (7 steps) on 16 vCPUs.", "Together these used 244 vCPU-hours."]}}